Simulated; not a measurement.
{"formula": "TlTiO(PO4)", "space_group": "Pna2_1", "property": "relaxed structure and ground state", "method": {"name": "B3LYP", "program": "dft", "in_general": "The crystal is relaxed with density functional theory in a plane-wave PAW code, using B3LYP, a hybrid functional that was fitted to molecules, with a fifth of exact exchange, with spin. DFT starts from a learned potential's guess (PET-MAD or PET-OMat) where that lies near the starting structure, and from the starting structure too where the guess goes far. A few collinear magnetic orders are tried wherever a moment survives, and the relaxation keeps the starting symmetry unless such an order lowers it. All this is at 0 K, for perfectly ordered crystals, without zero-point energy, spin–orbit coupling, a Hubbard U or long-range dispersion forces. Here r²SCAN relaxes each crystal first and searches its magnetic orders. B3LYP then relaxes it again on a coarser k-mesh, and its energy is corrected to the usual mesh by the change that r²SCAN shows between the two. In HSE06, where we tested it, that leaves an error of about 2 meV per atom in an insulator, and up to 20 in a metal. Where both functionals give a crystal no moments and a gap of over 0.15 eV, and r²SCAN shows that the coarser mesh displaces its structure, that is corrected in the same way.", "caveats": ["Spin–orbit coupling, which is left out, may narrow this gap. In our tests on 202 insulators with thallium, pooled over methods from PBE and r²SCAN to hybrids and G₀W₀, it took 0.15 eV off the gap in the median, and up to 1.0."]}, "structure": {"cell": {"a": 13.109, "b": 6.57, "c": 10.654}, "sites": [["Tl", "4a", 0.1011, 0.1974, 0], ["Tl", "4a", 0.1151, 0.7912, 0.2452], ["Ti", "4a", 0.1304, 0.4996, 0.5796], ["Ti", "4a", 0.2462, 0.767, 0.8293], ["P", "4a", 0.0007, 0.338, 0.3214], ["P", "4a", 0.1809, 0.0042, 0.5699], ["O", "4a", 0.0151, 0.5388, 0.6984], ["O", "4a", 0.0153, 0.4836, 0.432], ["O", "4a", 0.0946, 0.797, 0.843], ["O", "4a", 0.098, 0.2089, 0.3022], ["O", "4a", 0.1158, 0.1941, 0.5969], ["O", "4a", 0.1164, 0.8147, 0.5403], ["O", "4a", 0.2227, 0.4585, 0.4402], ["O", "4a", 0.2221, 0.5488, 0.6933], ["O", "4a", 0.2501, 0.4604, 0.1844], ["O", "4a", 0.2488, 0.5467, 0.9556]], "relaxed_in": "B3LYP", "starting_structure": "a measured one from the Crystallography Open Database", "before_relaxation": {"space_group": "Pna2_1", "cell": {"a": 12.906, "b": 6.468, "c": 10.519}, "sites": [["Tl", "4a", 0.1027, 0.1958, 0], ["Tl", "4a", 0.1139, 0.79, 0.2428], ["Ti", "4a", 0.1283, 0.5003, 0.576], ["Ti", "4a", 0.2471, 0.7686, 0.825], ["P", "4a", 0.0012, 0.3343, 0.317], ["P", "4a", 0.1815, 0.0026, 0.5642], ["O", "4a", 0.0116, 0.539, 0.693], ["O", "4a", 0.0145, 0.482, 0.427], ["O", "4a", 0.0941, 0.805, 0.833], ["O", "4a", 0.0999, 0.204, 0.3], ["O", "4a", 0.1143, 0.19, 0.594], ["O", "4a", 0.115, 0.813, 0.534], ["O", "4a", 0.223, 0.465, 0.435], ["O", "4a", 0.2234, 0.545, 0.689], ["O", "4a", 0.2463, 0.459, 0.178], ["O", "4a", 0.2458, 0.545, 0.949]]}}, "values": {"volume_Å3_per_atom": 14.34, "density_g_per_cm3": 5.26, "band_gap_eV": 4.49, "least_direct_gap_eV": 4.5, "magnetic_order": "none"}, "measured": ["Measured at 293 K: a = 12.906 Å, b = 6.468 Å and c = 10.519 Å (European Journal of Solid State and Inorganic Chemistry 33, 607, 1996; COD 4030820). The relaxed volume is 4.5% larger. In the measured cell, the relaxed fractional coordinates put every atom within 0.08 Å of its measured place."], "notes_on_the_results": {"notes": ["Relaxed TlTiO(PO₄): space group Pna2_1, 64 atoms in the primitive cell, 14.34 Å³ per atom, 5.26 g/cm³", "Neighbours: Tl1 and Tl2 have 9 O at 2.69 to 3.42 Å [more O from 3.81 Å]. Ti1 and Ti2 have 6 O at 1.74 to 2.18 Å [TiO₆ octahedron, uneven bonds, angles 81 to 101°]. P1 and P2 have 4 O at 1.53 to 1.55 Å. O1, O6 and O10 have 1 P at 1.54 to 1.55 Å, 1 Ti at 1.98 to 2.12 Å (P–O–Ti 132 to 135°) and 2 Tl at 2.80 to 3.32 Å. O2 and O4 have 1 P at 1.53 to 1.54 Å, 1 Ti at 2.10 to 2.18 Å (P–O–Ti 132 to 133°) and 2 Tl (1 at 2.69 to 2.82 and 1 at 3.12 to 3.22 Å). O3 and O9 have 1 P at 1.55 Å, 1 Ti at 2.00 Å (P–O–Ti 136 to 137°) and 1 Tl at 2.88 to 3.12 Å. O5 has 1 P at 1.54 Å and 1 Ti at 2.02 Å (P–O–Ti 137°). O7 has 2 Ti at 1.77 and 1.93 Å (139° apart) and 2 Tl at 2.86 and 3.33 Å. O8 has 2 Ti at 1.74 and 2.06 Å (137° apart) and 1 Tl at 2.78 Å. The shortest Tl–P distance is 3.43 Å, Ti–Ti 3.47 Å, Tl–Ti 3.73 Å and Tl–Tl 3.74 Å.", "Formation energy: −2.567 eV per atom, from hcp Tl (space group P6_3/mmc), hcp Ti (space group P6_3/mmc), black P (space group Cmce; measured enthalpies usually start from red P or else from white P, which lies higher) and O₂ molecules.", "Magnetism: no moments.", "r²SCAN had relaxed the crystal to 13.90 Å³ per atom.", "Band gap (B3LYP): 4.49 eV, indirect, from the zone-boundary point k = (0, 0, 0.5) to Γ. At their nearest, the two edges' k-points lie 0.29 Å⁻¹ apart. The least direct gap is 4.50 eV, at Γ. Spin–orbit coupling, which is left out, may narrow this gap. In our tests on 202 insulators with thallium, pooled over methods from PBE and r²SCAN to hybrids and G₀W₀, it took 0.15 eV off the gap in the median, and up to 1.0. On this structure r²SCAN's gap is 3.15 eV, and its least direct gap is 3.18 eV. Here k is in the reciprocal axes of the conventional cell."]}, "run_times": {"this_calculation": ["The learned potential PET-MAD, first guess at the structure, which DFT may not use (64 atoms): 16 s on 4 vCPUs (AMD EPYC).", "r²SCAN single point, 2 runs (64 atoms): 23 s (12 k-points, spin-polarised) and 35 s (54 k-points) on 16 vCPUs (AMD EPYC).", "r²SCAN single point (64 atoms, 4 k-points): 38 s on 4 vCPUs (AMD EPYC).", "r²SCAN relaxation, 2 runs (64 atoms): 49 s (12 k-points, 7 steps) and 61 s (54 k-points, 2 steps) on 16 vCPUs (Intel Xeon).", "B3LYP relaxation (64 atoms, 4 k-points, 8 steps): 2.6 min on 16 vCPUs (AMD EPYC).", "r²SCAN single point with band energies, 3 runs (64 atoms, 12 k-points): from 27 s (bands at 7 k-points) to 2.8 min (bands at 40 k-points) on 16 vCPUs, summing to 5.7 min.", "B3LYP single point with band energies (64 atoms, 8 k-points, bands at 2 k-points): 1.8 min on 32 vCPUs (AMD EPYC).", "Together these used 4.0 vCPU-hours."]}}